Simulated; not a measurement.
{"formula": "CdZnTeSe", "space_group": "R3m", "property": "large polarons", "method": {"name": "r²SCAN+rVV10, by Fröhlich's model and Feynman's solution of it, from the band masses, the Born charges and the vibrations at Γ, with the response to a field in r²SCAN", "program": "dft", "known_error": "In our tests on six simple semiconductors and halides, the electrons' coupling lay within 20% of the value that follows from measurements in five (listed by Devreese, arXiv:cond-mat/0004497) and was half of it in CuCl (whose measured phonon we took from memory), and holes, edges of d or f bands and compounds of Pb, Bi or Po weren't tested."}, "notes": ["Spin–orbit coupling is left out. Where an edge is made of the levels of Te or Se, other than s levels, it can change that carrier's mass severalfold, and the other values change with the mass.", "Masses are in electron masses, at the polar phonons' energy from each band edge, and α is the Fröhlich coupling. The model leaves out short-range forces, which can trap a carrier whatever its α.", "The remaining notes are on the crystal's structure and ground state.", "Without spin–orbit coupling, a narrow gap in r²SCAN+rVV10 of a compound of Sb, Te, Hg or Tl can be too wide as well as too narrow.", "With spin–orbit coupling a gap in r²SCAN+rVV10 is usually too narrow, so it needn't be nearer the real one than the gap without."], "caution": "Some of these results are doubtful; see the notes after them.", "structure": {"cell": {"a": 4.308, "c": 21.078}, "sites": [["Cd", "3a", 0, 0, 0], ["Zn", "3a", 0, 0, 0.4918], ["Te", "3a", 0, 0, 0.8666], ["Se", "3a", 0, 0, 0.3761]], "relaxed_in": "r²SCAN+rVV10", "starting_structure": "a calculated one from the Alexandria database"}, "values": {"electron_frohlich_coupling": 0.32, "electron_polaron_binding_meV": 8.0, "electron_polaron_mass_m_e": 0.11, "hole_frohlich_coupling": 0.679, "hole_polaron_binding_meV": 17, "hole_polaron_mass_m_e": 0.54, "mean_longitudinal_polar_phonon_meV": 25}, "ground_state": {"method": "r²SCAN+rVV10", "program": "dft", "energy_above_hull_meV_per_atom": 32, "magnetic_order": "none"}, "notes_on_the_results": {"notes": ["ε∞ is 7.12 and ε₀ is 10.1, and 1/ε∞ − 1/ε₀, as a mean over directions, is 0.0416. The longitudinal polar modes that screen most lie between 23 and 28 meV.", "Electrons, at Γ: the conductivity mass is 0.11, and α uses ⟨√m⟩² = 0.11. Summed over the polar modes, α is 0.32, and with a mean phonon of 25 meV the length √(ħ/2mω) is 37.6 Å. The polaron is bound by 8.0 meV, and its mass is 0.11.", "Holes, at Γ: the conductivity mass is 0.47, and α uses ⟨√m⟩² = 0.49, over 2 bands. Summed over the polar modes, α is 0.68, and with a mean phonon of 25 meV the length √(ħ/2mω) is 17.7 Å. The polaron is bound by 17.1 meV, and its mass is 0.54. With the band's anisotropy, the coupling is taken to add to the polaron's mass as α = 0.77 would in a round band. By direction and band, the masses run from about 0.091 to 2.7 or more, so one mass stands for them only roughly.", "With so narrow a calculated gap, ε∞ and a light band's mass can be far off, and the polarons' values with them."]}, "run_times": {"this_property": ["r²SCAN+rVV10 finite-difference Γ-point phonons with their ground state (4 atoms, 196 k-points): 38 s on 16 vCPUs (Intel Xeon).", "r²SCAN DFPT permittivity and Born charges with their ground state (4 atoms, 196 k-points, 784-point k-mesh for the density and further k-points of its own for the field's response): 2.0 min on 4 vCPUs (AMD EPYC).", "r²SCAN+rVV10 single point with band energies (4 atoms, 108 k-points, bands at 56 k-points): 12 s on 4 vCPUs (AMD EPYC).", "Together these used 19 vCPU-minutes."]}}